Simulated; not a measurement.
{"formula": "MgZnS2", "space_group": "Pmc2_1", "property": "point defect", "of": {"defect": "Zn on Mg's site"}, "method": {"name": "r²SCAN supercell at one k-point, searched from several starting structures in PBEsol, corrected for its size, and set against HSE06's band edges", "program": "VASP 6.6.1, with our DFT code for the band edges and the permittivity, and pydefect 0.10.1 for the correction"}, "notes": ["Charges from +2 to −2 were calculated, in a supercell of 48 atoms whose images lie 10.1 Å apart. There, at one mean-value k-point, away from Γ, VASP relaxed 17 defect structures with PBEsol, and then, with r²SCAN, the best at each charge that the defect held. A relaxation stops, often at its first step in the second functional, once it is predicted to gain under 4 meV more in the first or 8 meV in the second, and that gain is counted. One that runs out of steps may have up to 50 meV left. The size correction (after Kumagai and Oba) uses a static permittivity of 7.1 to 7.6 by axis.", "An electron that might trap itself beside it wasn't sought. Only the nearest neighbours are listed, so longer bonds may be left out. HSE06 often makes so wide a gap too narrow, by a few tenths of an eV or, in the widest, by over 2 eV, so levels may lie further from one edge or both than is given, and one just inside the true gap may be missed. The edges' error also passes into the formation energies of charged states, and of those with a shallow or localised carrier.", "The remaining notes are on the crystal's structure and ground state.", "The gap in r²SCAN is typically 20 to 30% too narrow, by our tests."], "caution": "Some of these results are doubtful; see the notes after them.", "structure": {"cell": {"a": 3.906, "b": 6.795, "c": 6.368}, "sites": [["Mg", "2a", 0, 0.1708, 0], ["Zn", "2b", 0.5, 0.336, 0.5], ["S", "2a", 0, 0.1737, 0.3853], ["S", "2b", 0.5, 0.3434, 0.8679]], "relaxed_in": "r²SCAN", "starting_structure": "a calculated one from the Alexandria database"}, "values": {"host_band_gap_eV": 3.88, "stable_charges": [0], "transition_levels": [], "formation_energy_with_fermi_level_at_valence_band_top_eV": {"+2": 0.55, "0": -0.01}, "formation_energy_with_fermi_level_in_mid_gap_eV": -0.01, "growth_for_these_energies": {"favours_the_defect": "most", "chemical_potentials_from_elements_at_0_K_eV": {"Zn": 0.0, "Mg": -1.39}, "in_equilibrium_with": ["the phases into which the crystal would decompose, in its place", "solid MgS from the Materials Project", "solid ZnS from the Materials Project"]}}, "ground_state": {"method": "r²SCAN", "program": "our DFT code", "energy_above_hull_meV_per_atom": 26, "magnetic_order": "none"}, "notes_on_the_results": {"notes": ["Aligned by the mean electrostatic potential, HSE06's valence-band top lies 0.45 eV below r²SCAN's, and its conduction-band bottom 0.13 eV above r²SCAN's, whose gap is 3.30 eV with the supercell's settings. Unless it is said below, a deep level stays put while those edges move, so its depth changes by that edge's shift.", "The defect is neutral at every Fermi level, with no level in the gap. No positive state was found to be stable in the gap (though the crossing (+2/0) lies only 0.28 eV inside the valence band).", "At a charge of 0, it has 4 S at 2.34 to 2.36 Å, where Mg had 4 S at 2.44 Å.", "At a charge of +2 it or the atoms near it can rearrange, but the best such structure that was found misses being stable by 0.56 eV where it comes nearest: it has 4 S at 2.24 to 2.44 Å, where Mg had 4 S at 2.44 Å, and lies 0.5 Å off the site, and 2 S atoms have moved 0.9 Å off their sites, and two S have formed a bond of 2.14 Å.", "These energies put the crystal 26 meV per atom above its competing phases of other formulas, which is within the functional's error, so it is taken as level with them, which narrows the chemical potentials' range or fixes them.", "With the Fermi level at the valence-band top, the formation energy is 9.06 eV at a charge of −2. By these runs that charge is never stable, and in a larger cell the defect may not keep it.", "When neutral it costs about nothing, so it mixes freely with the host."], "on_the_method": {"known_error": "This sort of defect wasn't checked systematically, but donors' levels deeper than 0.1 eV were 0.4 eV from measured ones on average, and anion vacancies' 0.6 eV; formation energies were 0.5 eV off for Schottky and Frenkel pairs, nearly all in halides, and a like calculation of neutral oxygen vacancies was 0.8 eV off."}}, "run_times": {"this_property": ["Our DFT code, r²SCAN single point (8 atoms, 54 k-points): 7 s on 4 vCPUs (AMD EPYC).", "Our DFT code, HSE06 single point with band energies (8 atoms, 45 k-points, bands at 1 k-point): 25 s on 16 vCPUs (AMD EPYC).", "Our DFT code, r²SCAN single point with band energies (8 atoms, 128 k-points, bands at 4 k-points): 10 s on 4 vCPUs (AMD EPYC).", "Our DFT code, r²SCAN DFPT Γ-point phonons, permittivity and Born charges with their ground state (8 atoms, 54 k-points, further k-points of its own for the field's response): 44 s on 16 vCPUs (Intel Xeon).", "pydefect, finite-size charge corrections, 17 runs: 2 to 5 s each on 4 vCPUs (AMD EPYC), summing to 51 s.", "Its runs, timed or not, include those on the perfect crystal, and any on an element, but not those behind its hull of competing phases."]}}